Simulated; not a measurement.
{"formula": "LiIn2PaSe4", "space_group": "P2/m", "property": "band gap", "method": {"name": "HSE06, without phonons or spin–orbit coupling, but for the values that name the coupling", "program": "dft", "known_error": "In our three tests on gaps that end in an empty f level, HSE06 without spin–orbit coupling lay 0 to 1.1 eV above the measured optical gap."}, "notes": ["HSE06's band edges were sought on its k-mesh, at points where the ground state's bands lie at or near their edges, and where its own levels pointed to a narrower gap. So a place that symmetry doesn't fix is usually taken from those bands, and is only rough.", "The change that spin–orbit coupling makes to the gap is from HSE06 made self-consistent with it.", "Coordinates of k are in the reciprocal axes of the conventional cell.", "The remaining notes are on the crystal's structure and ground state.", "Few compounds of Pa have been made, so a missing competing phase is likelier than usual.", "The ground state's two gaps alone don't show whether spin–orbit coupling has inverted the bands."], "values": {"band_gap_eV": 0.91, "gap_type": "indirect", "valence_top_at": "zone-boundary point k = (0, 0, 0.5)", "conduction_bottom_at": "near k = (0.5, 0.33, −0.5)", "least_direct_gap_eV": 1.42, "least_direct_gap_at": "zone-boundary point k = (0, 0.5, 0)", "band_gap_with_spin_orbit_eV": 0.82, "least_direct_gap_with_spin_orbit_eV": 1.18}, "structure": {"cell": {"a": 6.746, "b": 4.158, "c": 7.951, "beta": 106.82}, "sites": [["Li", "1a", 0, 0, 0], ["In", "1f", 0, 0.5, 0.5], ["In", "1g", 0.5, 0, 0.5], ["Pa", "1e", 0.5, 0.5, 0], ["Se", "2m", 0.2651, 0, 0.7937], ["Se", "2n", 0.2524, 0.5, 0.2107]], "relaxed_in": "r²SCAN+rVV10", "starting_structure": "a calculated one from the Alexandria database"}, "ground_state": {"method": "r²SCAN+rVV10", "program": "dft", "energy_above_hull_meV_per_atom": 94, "band_gap_eV": 0.41, "band_gap_with_spin_orbit_eV": 0.26, "magnetic_order": "none"}, "run_times": {"this_property": ["HSE06 single point with band energies, 2 runs (8 atoms): 96 s (72 k-points, bands at 8 k-points) and 2.6 min (45 k-points, bands at 11 k-points) on 16 vCPUs.", "HSE06 single point, 2 runs (8 atoms): 39 s (45 k-points) and 1.8 min (72 k-points) on 16 vCPUs (Intel Xeon).", "HSE06+SOC single point with band energies (8 atoms, 45 k-points, bands at 4 k-points): 4.0 min on 16 vCPUs (AMD EPYC).", "Together these used 2.8 vCPU-hours."]}}